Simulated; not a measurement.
{"formula": "Ba6PTe2I3", "space_group": "C2/m", "property": "plasma frequency and Fermi velocity", "method": {"name": "r²SCAN+rVV10", "program": "The DFT code and BoltzTraP2 26.3.1", "known_error": "In our tests on 28 metals, its plasma frequencies missed the measured ones by 13% in the median and were mostly too high, most of all in the magnets Fe and FeSn, at 1.7 and 2.6 times the measured."}, "notes": ["BoltzTraP2 interpolated the bands from 366 irreducible k-points. The sums over the Fermi surface are at 300 K, without spin–orbit coupling. The plasma frequency is Drude's, unscreened. All electrons are taken to have one mean free path λ, which isn't calculated. Correlations that make electrons heavier are left out."], "structure": {"cell": {"a": 8.472, "b": 14.632, "c": 8.497, "beta": 109.34}, "sites": [["Ba", "4i", 0.2357, 0, 0.7744], ["Ba", "8j", 0.2296, 0.156, 0.2208], ["P", "2a", 0, 0, 0], ["Te", "4g", 0, 0.3343, 0], ["I", "2d", 0, 0.5, 0.5], ["I", "4h", 0, 0.1743, 0.5]], "relaxed_in": "r²SCAN+rVV10", "starting_structure": "a calculated one from the Alexandria database"}, "values": {"plasma_frequency_eV": 2.84, "rms_fermi_velocity_1e5_m_per_s": 5.84, "resistivity_times_mean_free_path_1e-16_ohm_m2": 36.6, "lowest_plasma_frequency_eV": 2.61, "highest_plasma_frequency_eV": 2.95, "resistivity_times_mean_free_path_along_best_axis_1e-16_ohm_m2": 34.0, "resistivity_times_mean_free_path_along_worst_axis_1e-16_ohm_m2": 41.7}, "ground_state": {"method": "r²SCAN+rVV10", "program": "dft", "energy_above_hull_meV_per_atom": 0, "magnetic_order": "none"}, "notes_on_the_results": {"notes": ["The plasma frequency is 2.95 eV along b, 2.94 at 16° from a and 2.61 at 16° from the normal to the ab plane, with a root mean square of 2.84. On their own k-mesh, these sums have 0.37 states per eV and atom at the Fermi level.", "The resistivity times λ is 34.0 × 10⁻¹⁶ Ω m² along b, 34.9 at 17° from a and 41.7 at 17° from the normal to the ab plane, with a harmonic mean of 36.6."]}, "run_times": {"this_property": ["r²SCAN+rVV10 single point with band energies, 5 runs (12 atoms, 96 k-points): from 16 s (bands at 55 k-points) to 65 s (bands at 320 k-points) on 16 vCPUs (Intel Xeon), summing to 3.4 min.", "BoltzTraP2, band interpolation and Boltzmann transport, 3 runs (12 atoms, 5 bands): from 2 s (150 irreducible k-points) to 3 s (366 irreducible k-points) on 4 vCPUs (AMD EPYC), summing to 8 s.", "Together these used 55 vCPU-minutes."]}}